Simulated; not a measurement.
{"formula": "Tl2In2CrCl6", "space_group": "C2/m", "property": "refractive index and optical absorption", "method": {"name": "r²SCAN+U+rVV10 by independent particles, moved to HSE06's gap, without excitons, local fields, phonons or spin–orbit coupling", "program": "dft", "known_error": "We have no test on magnets, and in our tests on 54 other crystals with direct gaps over 1.2 eV, it missed the refractive index measured below the gap by 3% on average."}, "notes": ["In a magnet one shift for all transitions is crude, and those within an ion's own shell, which colour many such crystals, are missing. If p, d or f levels of Tl form a band edge, spin–orbit coupling mixes them, which can brighten a weak or forbidden transition, though not one that parity forbids, and can shrink the spread between polarisations.", "The onsets share the error of HSE06's gap. In our tests on 44 magnetic insulators of 3d metals, HSE06 missed the measured gap, mostly an edge of absorption, by 0.7 eV on average, and was usually too wide.", "The remaining notes are on the crystal's structure and ground state.", "In our tests on five chlorides and bromides, the gap in r²SCAN with a U was up to 1.5 eV too narrow.", "r²SCAN+U+rVV10 can choose the wrong magnetic order, or give one to a crystal that really has none."], "caution": "Some of these results are doubtful; see the notes after them.", "values": {"refractive_index_at_long_wavelengths": 2.03, "electronic_permittivity": 4.12, "refractive_index_at_589_nm": 2.12, "refractive_index_at_589_nm_by_polarisation": {"at 44° from c": 2.08, "at 28° from a": 2.09, "along b": 2.19}, "birefringence_at_long_wavelengths": 0.08, "birefringence_at_589_nm": 0.112, "abbe_number": null, "onset_of_direct_absorption_at_1_per_μm_eV": 2.55, "onset_above_band_gap_eV": 0.05, "onset_of_direct_absorption_at_10_per_μm_eV": 3.87, "direct_absorption_at_589_nm_per_μm": 0, "efficiency_of_an_ideal_solar_cell_0.5_μm_thick_by_direct_absorption_percent": 5.8}, "structure": {"cell": {"a": 8.231, "b": 11.634, "c": 7.193, "beta": 105.12}, "sites": [["Tl", "4g", 0, 0.2057, 0], ["In", "4h", 0, 0.3544, 0.5], ["Cr", "2c", 0, 0, 0.5], ["Cl", "4i", 0.1524, 0, 0.2563], ["Cl", "8j", 0.1979, 0.1574, 0.6923]], "relaxed_in": "r²SCAN+U+rVV10 (U = 1 eV on Cr)", "starting_structure": "a calculated one from the Alexandria database"}, "ground_state": {"method": "r²SCAN+U+rVV10", "program": "dft", "energy_above_hull_meV_per_atom": 73, "magnetic_order": "antiferromagnetic"}, "notes_on_the_results": {"notes": ["Every transition is moved up by 1.21 eV, which makes the least direct gap 2.50 eV, as in HSE06. That is also its band gap.", "The transition across r²SCAN+U+rVV10's least direct gap is weak: its Kane energy 2|p|²/m is 0.01 eV, as a mean over polarisations. The first transition at that point whose mean Kane energy is 1 eV or more lies 2.31 eV higher.", "Some polarisation reaches 1 per μm at 2.50 eV, but from 2.64 to 2.88 eV none does, and only at 3.76 eV do they all. The first polarisation lies at 39° from b and the last at 30° from c, 87° apart. In between, the strongest absorption falls back to 0.00 per μm, at 2.74 eV.", "Up to 10 eV, the mean ε₂, smoothed by 0.1 eV, has peaks of 0.42 at 3.3 eV, 4.1 at 5.0 eV and 5.8 at 6.8 eV.", "The mean index rises by 0.0852 from 656 to 486 nm, for an Abbe number of 13.1, which doesn't count, since the crystal absorbs at or near those wavelengths.", "Sunlight (AM1.5G) offers 6.2 mA/cm² above the band gap of 2.50 eV, of which a film 500 nm thick on a mirror, with no reflection at its front, absorbs 2.9. With only the radiative loss of a perfect absorber with that gap, a film's efficiency would be 5.8%.", "A weaker band lies below the main absorption, and the onset at 1 per μm may be either's.", "The remaining notes are on the crystal's structure and ground state.", "The spins lie 7.1 Å or more apart and hardly couple, so they would be paramagnetic at all but the lowest temperatures."]}, "run_times": {"this_property": ["HSE06 single point with band energies (22 atoms, 18 k-points, bands at 9 k-points, spin-polarised): 79 s on 32 vCPUs (Intel Xeon).", "r²SCAN+U+rVV10 single point with independent-particle optics (22 atoms, 72 k-points, 234 bands, k·p interpolation between the k-points, spin-polarised): 4.9 min on 16 vCPUs (Intel Xeon).", "r²SCAN+U+rVV10 single point with independent-particle optics (22 atoms, 72 k-points, 1 k-point for the optics, 45 empty bands, spin-polarised): 77 s on 16 vCPUs (Intel Xeon).", "Together these used 2.4 vCPU-hours."]}}